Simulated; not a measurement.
{"formula": "BaAgSn3", "space_group": "I4mm", "property": "orbital make-up of the electronic states", "method": {"name": "r²SCAN, with Löwdin's projections of the states", "program": "our DFT code", "known_error": "In our tests on 61 crystals, our DFT code and VASP agreed within 0.05 eV on a centre and 1 point on a share nine times in ten, but another choice of orbitals often changes a share by 10 to 60% of itself, and typically moves a centre by 0.1 eV, or by 0.3 for an early metal's d and 0.7 for a metal's p."}, "notes": ["Our DFT code projects the states on free atoms' orbitals, made orthogonal by Löwdin's method, and our own script averages over energy, so counts and shares are approximate.", "A shell's centre is the mean energy of the middle 80% of its filled states, over all its element's atoms, and its marks are the means around their 10% and 90% points. Its count includes its share of the bonds, so a formally empty shell has one too.", "Energies are from the Fermi level, and states are counted down to −12 eV, or −17 for Ba 5p, Sn 5s and Sn 5p. A shell may have gaps between its marks, so its centre is a mean and needn't be a level. Weight in a distant band can pull a mark far out, and the centre too.", "Densities of states are of both spins, and are converged to about 5%, except beside narrow peaks and in dips. Those at the Fermi level are averaged over about 0.1 eV, so beside a steep edge they take in its tail.", "The rest of the states lies in shells that aren't named, such as most elements' outer s, or in no orbital, as between the atoms. Most metals' empty p shells aren't projected on, so their neighbours' counts and shares take in part of that weight.", "The empty d shell of Ba is projected on for the shares, and not for the counts.", "The d shell of Ba is wide enough to take in part of the neighbours' states, so its weight at the Fermi level can be too high.", "These states are calculated without spin–orbit coupling, which would split Ba 5p and Sn 5p."], "structure": {"cell": {"a": 5.059, "c": 11.349}, "sites": [["Ba", "2a", 0, 0, 0], ["Ag", "2a", 0, 0, 0.3607], ["Sn", "2a", 0, 0, 0.6031], ["Sn", "4b", 0, 0.5, 0.2497]], "relaxed_in": "r²SCAN", "starting_structure": "a calculated one from the Open Quantum Materials Database"}, "values": {"filled_shells": {"Ba 5p": {"electrons_per_atom": 6.0, "centre_eV": -14.38, "lower_mark_eV": -14.4, "upper_mark_eV": -14.2}, "Ag 4d": {"electrons_per_atom": 9.8, "centre_eV": -5.43, "lower_mark_eV": -6.1, "upper_mark_eV": -4.6}, "Sn 5s": {"electrons_per_atom": 1.6, "centre_eV": -7.28, "lower_mark_eV": -9.9, "upper_mark_eV": -2.5}, "Sn 5p": {"electrons_per_atom": 2.9, "centre_eV": -2.89, "lower_mark_eV": -7.4, "upper_mark_eV": -0.7}}, "states_at_the_fermi_level_per_eV_per_atom": 0.25, "mean_states_per_eV_per_atom_in_ranges_from_the_fermi_level": {"−1.5 to 0 eV": 0.39, "−0.3 to 0 eV": 0.25, "0 to 0.3 eV": 0.26, "0 to 1.5 eV": 0.45}, "shares_at_the_fermi_level_percent": {"Sn 5p": 66, "Ba 5d": 13, "Sn 5s": 11, "Ag 4d": 3, "the rest": 7}, "states_at_the_fermi_level_per_eV_per_atom_of_its_element": {"Ba 5d": 0.16, "Ag 4d": 0.037, "Sn 5s": 0.045, "Sn 5p": 0.27}}, "ground_state": {"method": "r²SCAN", "program": "our DFT code", "energy_above_hull_meV_per_atom": 0, "magnetic_order": "none"}, "notes_on_the_results": {"notes": ["Within 1.5 eV of the Fermi level the density of states, per eV and atom and averaged over about 0.1 eV, is highest (0.76) at +1.10 eV. Within 1.5 eV of the Fermi level it is lowest (0.23) at −0.05 eV."]}, "run_times": {"this_property": ["Our DFT code, r²SCAN single point with density of states, 2 runs (5 atoms, 8×8×8 k-mesh, 14×14×14 k-mesh for the density of states): 64 to 72 s each on 4 vCPUs (AMD EPYC).", "Of these, the runs added for the analysis of the shells (methods run: r²SCAN) used 4.3 vCPU-minutes.", "Of these, the runs added for the analysis of the Fermi level (methods run: r²SCAN) used 4.8 vCPU-minutes.", "A calculation may also rest on runs that weren't added for it."]}}